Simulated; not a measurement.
{"film": "amorphous In–Ga–Zn oxide (In:Ga:Zn = 1:2:1)", "defect": "two H in an oxygen vacancy", "series": "Pairs of H in oxygen vacancies in amorphous In–Ga–Zn oxide (In:Ga:Zn = 1:2:1), from site to site", "method": "Plane-wave PAW DFT in our DFT code, at the one k-point (¼, ¼, ¼) and at the film's own fixed lattice. r²SCAN found the structures, with the middle of a smooth cutoff at 330 eV in the searches and then at 540 eV. HSE06, DD-PBE0 and HISS are single points at those structures, at 510 eV. DD-PBE0 has 1/ε∞ = 0.287 of exact exchange, by the film's calculated ε∞, and HISS is a double range-separated hybrid. An even number of electrons was relaxed without spin, and then tested for a lower magnetic state in r²SCAN, but in the hybrids only at saddles with a narrow gap. \"HSE06, relaxed\" is no single point, but has each structure converged again in HSE06. At each charge DFT relaxed starting structures about the site, and for a full shell that stayed there a learned potential proposed more. The lowest form at the site was taken, which needn't be the lowest in the cell. Where hops were searched, it then settled, step by step, into any lower minimum that it reaches with its electrons kept, either over less than 0.2 eV or, if that minimum is no hop away, by a way no higher than its lowest hop. Values are for the settled form unless they say otherwise. At charge 0 only forms with both H on metals were searched, and others may lie lower. At +2, which was searched less widely, the pair is H₂, or one H on metal with a hydroxyl near it. A formation energy has the Fermi level at the conduction edge, counts O from ½O₂ and H from ½H₂ at rest, and has Kumagai and Oba's correction for a charge's images. A level (q/q′) is the Fermi level at which those charges tie. Levels are counted from the same method's conduction edge in the perfect cell, with its atoms at rest, so a negative one is in the gap and a positive one in the band. That edge is at Γ, from a 2×2×2 mesh. Electrons that spread over more than a quarter of the atoms are the band's, and give no value. Atoms' shares and charges, lengths and harmonic wavenumbers are r²SCAN's. A free energy adds the ideal gas and three modes for each atom that comes or goes, and no other change in the film's vibrations or edges. To see whether the glass itself had relaxed, each full shell's form was undone, with any missing O put back in the best of up to 25 holes. A form one hop away wasn't, and may include such a gain. It's the end of one of the lowest few hops, and others may end lower. In, Ga and Zn count as bonded to O within 2.65, 2.35 and 2.5 Å, and to H within 2.45, 2.2 and 2.25. A bond to O is broken or made if it passes that by 0.15 Å on both sides. Coordinates are in Å from the O, the vacant site, the H or the middle of two H.", "film's_making": "The film is modelled by 8 cubic, periodic and stoichiometric cells of 171 atoms, with no surface and no hydrogen of their own. A learned potential cooled each from a melt, at 10 K/ps from 1,900 to 700 K, at no pressure. r²SCAN relaxed the cells to zero pressure, though a cube keeps a shear stress of about 1 GPa, and aged them: it put a vacancy (neutral, and +2) or a proton at each O, or a hydride beside each metal atom, relaxed, undid that and relaxed again, and kept any form that was over 0.04 eV lower with no O–O or metal–metal bond. A wider search can still find lower ones. A sputtered or ALD film isn't made so, and its structure may differ.", "known_errors": "At 34 sites r²SCAN's search was repeated with twice the effort and another seed. Of their 60 forms, 49 kept their energy within 0.05 eV. Seven came out lower, by up to 0.4 eV (about 30% of r²SCAN's gap), and four higher, by up to 0.75. Forms in five compositions were relaxed again in cells eight times as large, in r²SCAN at the lower cutoff and with no new search. Some bare vacancies then gave their electrons to the band, and fell by 0.4 to 1.5 eV (30% of r²SCAN's gap or more), so the small cell can hold forms that a film wouldn't. They were all three neutral ones whose filled level lay within 0.3 eV of the conduction edge, three of 13 from there to 0.7, and seven of nine at +1 within 0.6, but none of 13 deeper forms. With electrons kept at the defect, 39 levels moved by 0.05 eV (root mean square; 4% of that gap), and 81 formation energies by 0.06, but 20 others, in which more than five atoms move over 0.5 Å, by 0.18 (15%). At the same structures, 16 r²SCAN levels differed in VASP by 0.04 eV, and 40 formation energies by 0.07 (root mean squares; 3 and 5% of the gap). From each method's conduction edge, 29 levels lay on average 0.57 eV higher in r²SCAN than in the RPA with G₀W₀'s edge, and 0.40 higher in HSE06 (19 and 14% of G₀W₀'s gap). DD-PBE0's and HISS's differed from the RPA's by 2 and 5% of it (root mean squares), though their gaps are 17% wider.", "lab_check": "We found no measured thermodynamic level or formation energy of this defect in an amorphous film, so those and their trends with composition are unchecked. HSE06's gap of amorphous InGaZnO₄ is 21% under measured ones, and DD-PBE0's and HISS's are 8 to 9% over.", "cell": {"atoms": "In18 Ga36 Zn18 O99", "side_Å": 12.93, "film's_density_g/cm³": 5.66}, "site": "cell 8, site 113 (Ga2Zn), an O that was chosen at random, apart from its cell's others", "that_O_in_the_perfect_film": {"its_metals_(and_how_many_O_each_has)": "Ga at 1.84 Å (4 O), Zn at 1.88 Å (4 O), Ga at 1.88 Å (4 O)", "Bader_charge_e": -1.3, "electron's_potential_energy_over_the_mean_at_O_eV": -0.23, "atoms_within_3.5_Å_xyz": "O 0.00 0.00 0.00; Ga -0.37 1.45 -1.06; Zn -1.34 -1.30 -0.20; Ga 1.77 -0.40 0.50; O 2.34 -0.79 -1.16; O 2.12 1.06 1.58; O -1.08 0.60 2.66; O 0.09 0.96 -2.77; O -2.15 1.91 -0.95; O 0.68 2.89 -0.67; Ga 0.73 0.86 2.85; O -2.94 -0.68 0.86; O 2.01 -1.84 1.65; Zn 1.84 0.27 -2.74; O -1.21 -3.22 0.12"}, "cell's_gap_eV": {"r²SCAN": 1.71, "HSE06": 2.87, "DD-PBE0": 3.94, "HISS": 3.82, "HSE06, relaxed": 2.92}, "calculated_static_permittivity_in_the_correction": 12.2, "charges": [{"charge": "+2", "starting_structures": "31, of which 1 went to another place or bonding", "hydrogen_is": "one H on metal and a hydroxyl", "hydrogen": [{"nearest_O_Å": 2.615, "its_metals": "Ga at 1.62 Å (3 O), Zn at 1.90 Å (4 O)", "other_H_Å": 2.768, "Bader_charge_e": -0.41}, {"nearest_O_Å": 0.989, "next_O_Å": 1.75, "between_those_O_Å": 2.71, "nearest_O's_metals": "Ga at 1.84 Å (4 O), Zn at 2.11 Å (5 O)", "other_H_Å": 2.768, "Bader_charge_e": 0.62}], "from_the_chosen_site_Å": 1.17, "film's_change": {"furthest_move": "Zn by 1.94 Å", "move_over_0.5_Å": "2 Zn, 2 Ga and 2 O", "bonds_broken": "1 Ga–O and 2 Zn–O", "bonds_made": "1 Ga–O and 3 Zn–O"}, "atoms_within_3.5_Å_xyz": "H 0.40 0.03 -1.33; H -0.40 -0.03 1.33; O -0.10 0.89 1.13; Ga 0.17 1.48 -1.99; O -2.57 -0.44 -0.03; Zn 1.05 -1.69 -1.79; Ga 1.59 1.19 1.81; O -1.19 -1.43 1.99; Zn -1.52 -2.29 0.32; O -0.33 -2.84 -1.04; O -1.55 2.12 -1.92; Ga -2.68 -0.20 1.87; O 2.84 -1.52 0.68; O 2.92 1.45 0.56; Zn -1.02 2.66 1.81; In -3.05 1.52 -0.67; Ga 3.47 -0.07 -0.31", "H's_wavenumbers_cm⁻¹": [3227, 1659, 1196, 834, 757, 623], "formation_energy_eV": {"r²SCAN": 2.32, "HSE06": 2.54, "DD-PBE0": 3.45, "HISS": 3.53, "HSE06, relaxed": 2.59}, "of_which_the_images'_correction_in_r²SCAN_eV": 0.46, "to_add_for_a_free_energy_eV": {"note": "Those two gases can't be in equilibrium together. In H₂, water sets a far lower potential for O, which wasn't calculated."}}, {"charge": "+1", "starting_structures": "2, of which 2 gave electrons to the conduction band", "no_form": "r²SCAN found none here, and the hybrids weren't tried."}, {"charge": "0", "starting_structures": "39", "hydrogen_is": "two H on metals", "hydrogen": [{"nearest_O_Å": 2.451, "its_metals": "Ga at 1.61 Å (3 O), Zn at 1.78 Å (3 O)", "other_H_Å": 2.235, "Bader_charge_e": -0.44}, {"nearest_O_Å": 2.471, "its_metals": "Ga at 1.60 Å (3 O), Zn at 1.66 Å (3 O)", "other_H_Å": 2.235, "Bader_charge_e": -0.43}], "from_the_chosen_site_Å": 0.48, "film's_change": {"furthest_move": "O by 0.67 Å", "move_over_0.5_Å": "2 O", "bonds_broken": "1 In–O and 1 Zn–O", "bonds_made": "1 Zn–O"}, "atoms_within_3.5_Å_xyz": "H 0.31 -0.32 1.03; H -0.31 0.32 -1.03; Zn -1.04 -0.80 -0.03; Ga 1.88 -0.17 0.74; Ga -0.37 1.89 -1.28; O 2.35 -0.39 -1.00; O -2.68 -0.21 0.94; O -0.95 -2.75 0.17; O -0.84 1.04 2.71; O 2.28 1.41 1.65; O 0.77 3.13 -0.55; O -2.50 -1.30 -1.72; O -2.10 2.39 -0.95; Zn 2.01 0.72 -2.59; Ga 0.95 1.26 2.99; O 2.41 -1.56 1.81; O 0.43 1.71 -2.93", "H's_wavenumbers_cm⁻¹": [2004, 1776, 969, 923, 715, 496], "formation_energy_eV": {"r²SCAN": 4.28, "HSE06": 4.19, "DD-PBE0": 4.22, "HISS": 4.41, "HSE06, relaxed": 4.18}, "a_lower_form_one_hop_away": {"hop": "from two H on metals to H₂", "barrier_in_r²SCAN_eV": 0.74, "formation_energy_eV": {"r²SCAN": 3.96, "HSE06": 3.9, "DD-PBE0": 3.95, "HISS": 4.24, "HSE06, relaxed": 3.89}}, "to_add_for_a_free_energy_eV": {"for its H, against 0.05 bar of H₂": {"100 °C": 0.66}, "note": "Those two gases can't be in equilibrium together. In H₂, water sets a far lower potential for O, which wasn't calculated."}}], "level_(+2/0)_from_the_conduction_edge_eV": {"r²SCAN": 0.98, "HSE06": 0.83, "DD-PBE0": 0.38, "HISS": 0.44, "HSE06, relaxed": 0.8}, "that_level_with_the_lower_forms_one_hop_away_eV": {"r²SCAN": 0.82, "HSE06": 0.68, "DD-PBE0": 0.25, "HISS": 0.36, "HSE06, relaxed": 0.65}, "stable_charge_at_the_conduction_edge,_before_any_hop": {"r²SCAN": "+2", "HSE06": "+2", "DD-PBE0": "+2", "HISS": "+2", "HSE06, relaxed": "+2"}, "those_methods_agree_on_it": true, "notes": ["At charge +2, the film doesn't go back once the defect is undone, but in r²SCAN stays 0.26 eV over where it began."], "note_on_the_runs": "A run of rough relaxations has up to four, with the time of all and the steps of the longest.", "run_times": ["rough r²SCAN relaxations of a search, in our DFT code, 29 runs (171 to 172 atoms): 32 to 676 s each on 8 vCPUs (AMD EPYC).", "relaxations with a learned potential, and not DFT, 2 runs (172 atoms): 6 to 11 s each on one shared H100.", "r²SCAN relaxation and single point, in our DFT code, 5 runs (171 to 172 atoms): 163 to 263 s each on 8 vCPUs (AMD EPYC).", "single points in HSE06, DD-PBE0, HISS, with the search for lower states, in our DFT code, 3 runs (171 to 172 atoms): 43 to 49 s each on one H200.", "HSE06 relaxation and single point, in our DFT code, 3 runs (171 to 172 atoms): 20 to 25 s each on one H200.", "r²SCAN force constants by finite differences, in our DFT code, 3 runs (171 to 172 atoms): 266 to 644 s each on 8 vCPUs (AMD EPYC).", "the molecule O₂ in each method, in our DFT code (2 atoms): 88 s on one H200.", "the molecule H₂ in each method, in our DFT code (2 atoms): 43 s on one H200.", "single points in r²SCAN, HSE06, DD-PBE0, HISS, with the search for lower states, in our DFT code (171 atoms): 123 s on one H200.", "single points in HSE06, with the search for lower states, in our DFT code (171 atoms): 39 s on one H200."]}